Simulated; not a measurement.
{"material": "amorphous Ag₂₅Sb₁₄Ge₉Te₅₂", "nominal_atomic_percent": {"Ag": 25.0, "Ge": 9.0, "Sb": 14.0, "Te": 52.0}, "how_its_cells_were_made": "The learned potential PET-MAD-S 1.6 cooled 6 melts of about 100 atoms (starting temperature 1100 K) at 8.4 to 8.9 K/ps, under 1 GPa and with its pressure corrected to DFT's, to 45% of their starting temperature, and then to 300 K in a few ps. VASP, in r²SCAN+rVV10 without spin, then relaxed each glass's atoms and volume at 0 K. The melts were cooled under a load, which was chosen to bring six trial glasses near their measured densities. So fast a quench leaves more disorder than a real glass has, and the composition may really crystallise or unmix.", "cell": "Number 5 of 6. One cell's values scatter about the glass's.", "atoms_in_the_cell": {"Ag": 24, "Ge": 9, "Sb": 14, "Te": 51}, "structure": {"method": "A learned potential's quench, last relaxed in r²SCAN+rVV10 by our DFT code.", "cubic_cell_side_angstrom": 14.157, "positions_angstrom": {"Ag": [[0.44, 3.28, 6.51], [12.69, 13.83, 13.05], [11.04, 8.21, 6.97], [4.71, 10.44, 8.45], [9.51, 3.06, 6.81], [2.91, 14.03, 3.26], [0.21, 12.18, 11.53], [8.13, 7.09, 1.49], [11.81, 5.39, 3.61], [4.69, 3.59, 3.79], [11.43, 10.09, 3.76], [5.14, 8.27, 0.69], [4.5, 8.63, 3.38], [3.35, 1.31, 13.42], [7.1, 1.66, 10.91], [4.9, 10.97, 1.57], [12.01, 12.84, 8.22], [0.11, 5.33, 10.68], [3.06, 12.83, 11.75], [8.88, 6.18, 4.03], [2.13, 3.2, 11.39], [11.77, 8.13, 0.03], [11.92, 2.43, 2.42], [1.44, 7.02, 7.41]], "Ge": [[5.53, 12.88, 8.76], [12.01, 9.83, 11.35], [4.41, 3.43, 7.42], [6.97, 11.64, 12.14], [5.86, 9.84, 10.73], [1.67, 12.08, 2.01], [4.71, 5.77, 10.8], [0.31, 9.5, 7.47], [11.87, 1.9, 9.44]], "Sb": [[6.78, 3.66, 0.34], [10.68, 0.41, 4.6], [2.41, 13.54, 7.49], [1.72, 8.56, 10.9], [2.25, 5.42, 1.32], [12.25, 2.87, 13.3], [10.58, 5.57, 10.49], [7.66, 10.86, 5.93], [0.33, 8.39, 3.69], [7.02, 14.04, 1.9], [7.02, 7.22, 7.45], [4.2, 10.17, 5.71], [3.83, 1.35, 5.79], [9.12, 11.25, 13.66]], "Te": [[1.32, 13.42, 13.83], [4.76, 1.68, 1.85], [5.11, 3.14, 12.13], [13.91, 9.67, 13.14], [6.35, 0.22, 6.61], [2.62, 6.93, 4.76], [7.25, 5.29, 9.64], [11.95, 3.19, 5.23], [5.33, 12.94, 13.74], [9.41, 5.87, 6.7], [9.73, 8.9, 12.23], [8.32, 5.72, 13.14], [12.53, 4.45, 8.64], [12.29, 5.67, 12.76], [11.52, 12.4, 10.89], [1.2, 2.97, 0.36], [7.1, 8.42, 4.51], [13.19, 6.86, 5.86], [10.7, 7.75, 2.52], [9.34, 11.97, 3.92], [13.9, 1.69, 11.3], [14.05, 0.62, 7.54], [7.76, 13.23, 10.19], [3.74, 7.8, 8.79], [9.85, 0.28, 7.3], [1.82, 4.17, 4.15], [2.42, 9.46, 1.5], [13.1, 11.94, 2.31], [12.59, 7.99, 9.6], [2.22, 5.89, 12.45], [2.13, 4.25, 8.6], [8.05, 2.02, 4.01], [7.53, 9.92, 1.43], [6.14, 7.56, 12.4], [3.74, 0.45, 9.79], [13.48, 13.46, 4.73], [5.29, 5.33, 5.86], [13.76, 6.36, 1.72], [1.48, 11.11, 9.34], [8.97, 9.58, 8.12], [6.93, 2.73, 8.24], [9.93, 2.74, 11.3], [0.59, 1.57, 2.87], [5.01, 12.3, 4.09], [8.61, 0.95, 13.98], [5.62, 5.82, 1.96], [12.25, 10.68, 6.47], [11.07, 14.12, 1.1], [3.73, 10.06, 12.29], [1.52, 10.82, 5.43], [9.28, 3.9, 2.4]]}}, "density": {"method": "The volume that VASP's r²SCAN+rVV10 gave after the learned potential's quench.", "known_error": "It was about 4% under the measured density in 32 chalcogenide glasses and films.", "g_per_cm3": 6.7}, "thermal_conductivity": {"method": "Calculated by the harmonic theory of Allen and Feldman, in r²SCAN+rVV10 without spin, by our plane-wave PAW DFT code. That relaxed the cell's atoms again at its volume, to 0.003 eV/Å, and found its force constants by perturbation theory, at 420 eV and Γ. They were interpolated to 4×4×4 wavevectors. The long-ranged forces of the Born charges are left out in this cell, where the filled and empty levels at that k-point, which may be a defect's, lie within 0.5 eV, and the levels there are smeared by 0.05 eV. A mode's diffusivity sums its couplings to the others by the heat flux, and we gave that sum's delta function a Gaussian's standard deviation of 0.29 meV, which is four spacings of the lower half of the modes. The modes have Bose–Einstein statistics, and the structure is frozen at every temperature. Anharmonicity, the long free paths of sound waves, any electrons' heat and a film's interfaces are left out.", "known_error": "It usually reads low, and it failed its check on changes. For about 35 chalcogenide glasses and films at room temperature, it gave a median of about 0.75 of the measured value, and 0.6 to 1.15 for eight in ten. Most bulk selenides read about 0.7, as did Ge₂Sb₂Te₅, the best-measured film, while one laboratory's films and two Te-rich glasses mostly read high. It followed the changes among bulk Ge–Ga–Se glasses, but among like tellurides it did worse than assuming none. Other temperatures are unchecked, and many such glasses soften or crystallise below 600 K.", "at_300_k_w_per_m_k": 0.198, "along_x_y_and_z_at_300_k_w_per_m_k": [0.192, 0.2, 0.202], "by_temperature_w_per_m_k": {"100 K": 0.184, "150 K": 0.193, "200 K": 0.196, "250 K": 0.197, "300 K": 0.198, "400 K": 0.199, "500 K": 0.199, "600 K": 0.2}}, "run_times": ["r²SCAN+rVV10 relaxation, perturbation theory and Allen–Feldman sums in our DFT code (98 atoms): 3,498 s on 16 vCPUs (AMD EPYC)."]}